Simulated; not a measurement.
{"conductor": "Al (fcc)", "boundary": "Σ7 (321)[-111] symmetric tilt boundary", "disorientation_deg": 38.2, "series": ["The resistance of grain boundaries in Al (fcc): symmetric tilt about [-111]", "The resistance of grain boundaries in Al (fcc): symmetric tilt about [11-2]", "The resistance of the Σ7 (321)[-111] symmetric tilt boundary in cubic conductors"], "method": "Landauer transmission at zero bias between two semi-infinite perfect crystals, from plane-wave PAW DFT in our DFT code, in r²SCAN, PBEsol and LAK (the meta-GGA of Lebeda, Aschebrock and Kümmel), all on one structure. The junction's potential comes from a slab of 94 atoms, with about 15 Å or more of each crystal, k-points that span 38 Å or more, a Gaussian smearing of 0.1 eV and no search for lower electronic states. The program then solved that slab again with Fermi–Dirac occupations at 300 K, on k-points that it chose for an error of 1% in the resistance (220 inequivalent ones in r²SCAN, where the table of runs counts the first run's). Each crystal's potential comes from a bulk run of its own. The plane waves fade out smoothly around 300 eV in r²SCAN, 300 eV in PBEsol and 570 eV in LAK. The conductance per area, G, is averaged over the electrons' energies at 300 K, with the atoms at rest, and is summed over 1,104 inequivalent k-points in r²SCAN, which the program refined. With G₁ and G₂ the perfect crystals' ballistic conductances, the specific resistance is 1/G − (1/G₁ + 1/G₂)/2, a formula that takes the arriving electrons' directions to be randomised. 1 fΩ m² is 10⁻¹⁵ Ω m².", "structure_found_by": "The clean boundary is flat, ordered and at 0 K. 1,942 trials on interatomic potentials, ranked by the learned potential PET-MAD, proposed its forms. r²SCAN relaxed the best in a periodic bicrystal, whose boundaries are about 14 Å apart, and this is the lowest that ended soundly, or the simplest that ties with it. It was then set between two perfect crystals at r²SCAN's lattice, which were held at the offset of that bicrystal's grains, and r²SCAN relaxed the 21 Å between them again, in a slab with about 7 Å or more of each.", "tests": "On 15 ordered grain boundaries in 11 conductors, 25 Å of each crystal in the slab changed the resistance by at most 0.5%. Relaxing a region about 10 Å thicker around each of those boundaries changed its resistance by at most 2%. As a second code, SIESTA with TBtrans repeated 200 of our smaller ordered boundaries in PBEsol, on the same structures and by the same formula. Of those, 95 had a guest, and 183 were drawn at random. It gave no result on 2 more. Our DFT code's whole resistance differed from SIESTA's by a median 1.3%, and by at most 20%.", "lab_check": "This method missed its lab check. As a share of what measured polycrystals show for each boundary crossed, which is itself uncertain by up to twofold, the median resistance of clean coincidence boundaries was about 90% in Al, 20% in Cu and 20% in Ni. Against less certain measurements it was about 50% in Au and 80% in Mo. Aluminium's coherent twin resisted 9 times as much as in its one measurement, in each of two programs. Earlier studies by this method missed too, as real boundaries in bulk metals resisted more than the calculated ones.", "results": {"r²SCAN": {"specific_resistance_fOhm_m2": 0.377, "conductance_per_fOhm_m2": 0.9156, "perfect_crystal's_ballistic_conductance_per_fOhm_m2": 1.4, "percent_of_channels_reflected": 34.5, "program's_estimate_of_the_k_sum's_error_in_the_conductance_percent": 0.6}, "PBEsol": {"specific_resistance_fOhm_m2": 0.326, "conductance_per_fOhm_m2": 0.9978, "perfect_crystal's_ballistic_conductance_per_fOhm_m2": 1.48, "percent_of_channels_reflected": 32.5, "program's_estimate_of_the_k_sum's_error_in_the_conductance_percent": 0.7}, "LAK": {"specific_resistance_fOhm_m2": 0.39, "conductance_per_fOhm_m2": 0.8932, "perfect_crystal's_ballistic_conductance_per_fOhm_m2": 1.37, "percent_of_channels_reflected": 34.9, "program's_estimate_of_the_k_sum's_error_in_the_conductance_percent": 0.6}}, "range_across_methods_as_percent_of_their_mean": 17.7, "resistivity_that_one_such_boundary_across_a_line_every_10_nm_would_add_uOhm_cm": {"r²SCAN": 3.77, "PBEsol": 3.26, "LAK": 3.9}, "copper_calculated_likewise": {"boundary": "Σ7 (321)[-111] symmetric tilt boundary", "specific_resistance_fOhm_m2": {"r²SCAN": 0.158, "PBEsol": 0.157, "LAK": 0.163}, "this_boundary's_over_that": {"r²SCAN": 2.4, "PBEsol": 2.1, "LAK": 2.4}}, "the_boundary": {"about": "In r²SCAN, for the clean boundary in the periodic bicrystal. A bond joins atoms within 3.41 Å. An atom is disturbed if its neighbours lie, as a root mean square, over a tenth of the shortest bond from their places in either grain.", "lattice_constants_A": [3.995, 3.995, 3.995], "energy_J_m2": 0.642, "excess_volume_A3_per_A2": 0.44, "repeat's_area_A2": 29.9, "the_boundary's_plane_is": "no mirror or glide plane", "disturbed_atoms_per_nm2": 33.5, "net_bonds_missing_per_nm2": 13.4, "shortest_distances_A": {"bicrystal": {"Al–Al": 2.61}, "bulk": {"Al–Al": 2.82}}}, "its_electrons": {"method": "r²SCAN", "percent_reflected_at_0.15_eV_below_the_Fermi_level_at_it_and_0.15_eV_above": [33, 35, 34]}, "structure": {"repeat_in_the_plane_A": [[4.6126, 4.3147, 0.0], [-2.3063, 4.3147, 0.0]], "lower_crystal": {"fills_the_heights_below_A": 3.761, "vectors_A": [[-2.3063, 4.3147, 0.0], [-4.6126, -4.3147, 0.0], [0.0, -2.7738, 0.5338]], "atoms_A": [["Al", 0.91, 7.094, 7.231]]}, "atoms_between_A": [["Al", 3.219, 6.474, 4.037], ["Al", 3.222, 3.701, 4.576], ["Al", 0.92, 5.237, 5.105], ["Al", 0.924, 2.462, 5.637], ["Al", -1.377, 4.005, 6.17], ["Al", 3.234, 5.542, 6.716], ["Al", 0.929, 7.085, 7.235], ["Al", 0.93, 4.307, 7.78], ["Al", 0.928, 1.529, 8.311], ["Al", -1.367, 3.068, 8.857], ["Al", 3.225, 4.6, 9.4], ["Al", 0.927, 6.178, 9.898], ["Al", 0.95, 3.375, 10.469], ["Al", -1.4, 4.9, 10.959], ["Al", 3.233, 6.467, 11.514], ["Al", 3.222, 3.762, 12.272], ["Al", 0.93, 5.33, 12.487], ["Al", 0.887, 2.306, 13.13], ["Al", -1.229, 3.94, 13.623], ["Al", 1.489, 4.294, 14.812], ["Al", 1.374, 7.006, 14.981], ["Al", 3.903, 5.565, 15.352], ["Al", -0.878, 3.952, 16.269], ["Al", 1.437, 2.392, 16.737], ["Al", 1.449, 5.257, 17.304], ["Al", 3.725, 3.699, 17.734], ["Al", -0.873, 2.112, 18.313], ["Al", -0.878, 4.892, 18.885], ["Al", 1.43, 3.359, 19.39], ["Al", 1.435, 6.149, 19.937], ["Al", 3.729, 4.593, 20.463], ["Al", -0.872, 3.055, 21.003], ["Al", 1.425, 1.52, 21.54], ["Al", 1.424, 4.301, 22.078], ["Al", 1.419, 7.073, 22.609], ["Al", 3.716, 5.532, 23.14], ["Al", -0.898, 3.995, 23.669], ["Al", 1.403, 2.456, 24.209]], "upper_crystal": {"fills_the_heights_above_A": 24.486, "vectors_A": [[2.3063, -4.3147, 0.0], [4.6126, 4.3147, 0.0], [0.0, 2.7738, 0.5338]], "atoms_A": [["Al", 1.396, 1.535, 21.55]]}}, "run_times": ["r²SCAN relaxation between two leads, in our DFT code (64 atoms): 8 s on one H200.", "r²SCAN transmission in our DFT code (94 atoms): 82 s on one H200.", "PBEsol transmission in our DFT code (94 atoms): 68 s on one H200.", "LAK transmission in our DFT code (94 atoms): 117 s on one H200."]}